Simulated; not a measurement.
{"formula": "In2(O2)F6", "space_group": "Fmmm", "property": "lattice thermal conductivity", "of": {"temperature_K": 300}, "method": {"name": "harmonic phonons by finite displacements in r²SCAN+rVV10", "program": "Our DFT code for the forces and phonopy 4.13 for the interpolation, with our own scripts for the force constants and sums", "known_error": "In our tests of r²SCAN, 11 of 136 crystals with a measured structure had an imaginary mode, and in 7 crystals whose lowest mode was at 20i to 73i cm⁻¹, VASP's lay within 9 cm⁻¹ of it."}, "notes": ["Wavevectors q are in the reciprocal axes of the conventional cell.", "The remaining notes are on the crystal's structure and ground state.", "Where the moments lie on non-metals, the gap in r²SCAN+rVV10 can be far narrower than a hybrid functional's.", "r²SCAN+rVV10 can choose the wrong magnetic order, or give one to a crystal that really has none."], "caution": "The crystal's structure or ground state is in some doubt; see the notes after the results.", "values": {"conductivity_W_per_m_K": null}, "structure": {"cell": {"a": 6.527, "b": 8.291, "c": 12.473}, "sites": [["In", "8f", 0.25, 0.25, 0.25], ["O", "8g", 0.0923, 0, 0], ["F", "8d", 0.25, 0, 0.25], ["F", "16m", 0, 0.2431, 0.3545]], "relaxed_in": "r²SCAN+rVV10", "starting_structure": "a calculated one from the Alexandria database"}, "ground_state": {"method": "r²SCAN+rVV10", "program": "our DFT code", "energy_above_hull_meV_per_atom": 91, "magnetic_order": "ferromagnetic", "kind_of_order_is_decided_in_this_method": false}, "notes_on_the_results": {"notes": ["No conductivity was calculated, since the Boltzmann equation needs every phonon to be real.", "There are imaginary modes at 1 of the 5 wavevectors that were calculated. The lowest calculated mode is 13i cm⁻¹ at the zone-boundary point q = (0, 0, 1). It has 67% of its kinetic energy on In and 32% on F, and moves the atoms mostly along a. So the crystal would probably distort at 0 K, unless zero-point motion prevents it. Heat can make such a structure stable, which harmonic phonons can't show.", "The remaining notes are on the crystal's structure and ground state.", "The magnetic order is undecided, since the lowest states are too close to rank with confidence."]}, "run_times": {"this_property": ["Our DFT code, r²SCAN+rVV10 single point (10 atoms, 128 k-points, spin-polarised): 45 s on 4 vCPUs (Intel Xeon).", "Our DFT code, r²SCAN+rVV10 single point, 48 runs (spin-polarised): from 7 s (10 atoms, 128 k-points) to 78 s (20 atoms, 64 k-points) on 16 vCPUs, summing to 21 min.", "Our DFT code, PBEsol single point (10 atoms, 63 k-points, spin-polarised): 7 s on 4 vCPUs (Intel Xeon).", "Our DFT code, PBEsol relaxation, 2 runs (10 atoms, spin-polarised): 17 s (48 k-points, 2 steps) and 61 s (63 k-points, 11 steps) on 4 vCPUs (Intel Xeon).", "Our DFT code, PBEsol relaxation (10 atoms, 189 k-points, spin-polarised, 2 steps): 8 s on 16 vCPUs (AMD EPYC).", "Our DFT code, PBEsol single point with band energies (10 atoms, 189 k-points, bands at 56 k-points, spin-polarised): 28 s on 16 vCPUs (Intel Xeon).", "Our DFT code, PBEsol single point with band energies (10 atoms, 189 k-points, bands at 8 k-points, spin-polarised): 19 s on 4 vCPUs (Intel Xeon).", "Our DFT code, PBEsol DFPT permittivity and Born charges with their ground state (10 atoms, 75 k-points, further k-points of its own for the field's response, spin-polarised): 20 s on 16 vCPUs (AMD EPYC).", "phonopy, phonon spectrum and thermal properties from given force constants (10 atoms): 3 s on 4 vCPUs (AMD EPYC).", "phonopy, phonon density of states from given force constants (10 atoms): 2 s on 4 vCPUs (AMD EPYC).", "Together these used 6.0 vCPU-hours."]}}